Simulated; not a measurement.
{"film": "porous organosilicate glass (SiCOH) with two methyl groups to three Si", "gas": "Cl₂", "method": "Plane-wave PAW DFT in VASP 6.6.1, at Γ, in fixed periodic cells with one neutral molecule or atom of the gas. The learned potential PET-MAD-S 1.6, with D3, proposed the sites and paths, and chose the optimiser's steps. Any structure here was then relaxed on r²SCAN+rVV10's own forces, with a cutoff of 400 eV and VASP's standard PAW datasets for most non-metals. Those settings also gave the vibrations, and leave multiple bonds such as N₂'s about 1% too long. Energies are single points at those structures, with more accurate datasets and a cutoff of 600 eV, in r²SCAN+rVV10, rev-vdW-DF2, PBE0-D3(BJ) and r²SCAN. The last lacks long-range dispersion, and any of them may prefer another site or path than the first's. Spin is assumed to be absent. Energies have no zero-point or thermal term, unless they say so.", "cells": "The film is modelled by 5 periodic cells, with no surface, which were chosen from 12 for a low energy and a wide gap. Each was built from chosen groups, with no dangling bond, by Wooten, Winer and Weaire's bond switching on our own rough springs, at a chosen 1.12 g/cm³ and around a pore about 1 nm wide, so its chemistry is assumed, and a deposited film has more defects. The learned potential PET-MAD-S 1.6 then relaxed each, with or without a brief anneal, and kept whichever of 50 or more local disturbances lowered it, and r²SCAN+rVV10 relaxed it to zero stress. This case tried 5 of them, with their atoms relaxed again in VASP.", "check_against_measurements": "This case has no verdict of its own. r²SCAN+rVV10's medians, with zero-point energy, were compared with measurements by marks that were set beforehand. Plain, melt-quenched amorphous SiO₂ passes, against silica glass. For He, Ne, H₂, O₂, Ar and N₂ the barriers to diffusion are off by 0.11 eV (14%) on average, and the permeabilities, at 200 to 1,000 °C, by a factor of 5. With Kr too, the permeabilities' activation energies are off by 0.16 eV (19%). Ar's barriers are too high, and O₂'s and N₂'s too low. SiO₂ of ordinary density that was built by bond switching is too open: its permeabilities are about 30 times too high, and their activation energies just miss their mark of 25%. A looser set of four barriers to diffusion, whose real films may differ from these cells, is off by 44%, and misses its mark of 35%. He's in amorphous ZrSiO₄ is within 1%, and water's is too low by under 10% in SiO₂ and by about a quarter in porous SiCOH, but H₂'s in hydrogenated carbon is six times too high. Against membranes that probably have pores or defects, with no mark, the activation energies of He and H₂ in SiC:H are six to eight times too high, and in the most methylated SiCOH, He's is about 20% too high and CO₂'s a third of the measured one. So a deposited film may pass a gas far more easily than these cells do.", "known_errors": "These are of the barrier to permeation in r²SCAN+rVV10, with percentages of the values' mean size. A case's cells scatter by 0.42 eV (37%) on average, as a standard deviation, so a median of five is itself rough. In cells of 22 films, nearly all of light elements, eight k-points or single points in a second code (our DFT code) each moved it by under 0.01 eV (under 1%) on average. Relaxing at the final settings moved it by 0.02 eV (1%), mostly through one cell that fell by a fifth. In the learned potential, eight copies of the cell with one molecule lowered it by 0.04 eV (3%) on average, and by up to 0.12 eV, in the 20 that converged. A harder search from another seed gave the same value, to 0.03 eV, in 24 of 28 cells, a lower one in two, a higher one in one, and no path in one. ", "film_alone": {"atoms_in_a_cell": {"Si": 27, "C": 18, "O": 45, "H": 54}, "density_g_per_cm3": 1.32, "median_gap_at_Γ_eV": {"r²SCAN+rVV10": 6.24, "rev-vdW-DF2": 5.26, "PBE0-D3(BJ)": 7.77, "r²SCAN": 6.38}}, "definitions": "A cell's path is the lowest that was found on which the gas can go on without end, in any one direction, through the periodic film. A window is a narrow place between two voids, and a top is a maximum of the energy along a path. The barrier to permeation is the highest top's energy minus the free gas's, and is negative where the whole path lies below that. The barrier to diffusion is that top's energy minus the cell's lowest site's, for a gas that has come to equilibrium among the sites. The gas has to stay whole, with no new covalent bond, though it may bind to a metal's ion, and H₂O, NH₃, HF and H₂ to any cation. Nothing here includes pinholes, cracks, grain boundaries, pores wider than a cell or transport after a reaction, any of which can carry far more in a real film. The potential searched the windows, dropping any hop in which the gas reacts, and it alone shows that a path joins up. DFT converged those of its tops that could be the highest, and their rivals, and then relaxed to both sides of the highest. A ring is a loop of the film's bonds at that top. The gas is followed in straight lines from the top to the minima on both sides, and may cross the smallest ring well before or after the top, which counts only if that ring is still whole. A larger ring is also named if one was found around the gas at the top. A top's lowest vibration is taken for the one along the path, and is left out. The gas's vibrations are harmonic, with the film held. One whose force constant is negative or under 0.05 eV/Å² is listed as soft, and is raised to that wherever it's used. The film's strain energy is that of its atoms as they stand, with the gas taken away, minus the relaxed film's. Two of the film's atoms count as bonded up to 0.33 Å beyond their covalent radii's sum, but not a metal to a metal, Si or Ge, nor two cations that only share an edge. A bond is listed as broken or made only if their distance also changes by more than 0.5 Å.", "cells_with_a_value": 5, "doubts": ["Some of these results are doubtful; see the notes after them."], "median_barrier_to_permeation_eV": {"r²SCAN+rVV10": -0.27, "rev-vdW-DF2": -0.25, "PBE0-D3(BJ)": -0.26, "r²SCAN": -0.07}, "methods_with_dispersion_agree_on_that": {"on_the_sign": true, "spread_eV": 0.02, "as_a_percent_of_r²SCAN+rVV10's": 7}, "median_barrier_to_diffusion_eV": {"r²SCAN+rVV10": 0.18, "rev-vdW-DF2": 0.18, "PBE0-D3(BJ)": 0.17, "r²SCAN": 0.15}, "r²SCAN+rVV10's_medians_with_the_gas's_zero-point_energy_eV": {"permeation": -0.26, "diffusion": 0.19}, "rough_permeability": {"about": "By transition-state theory at each cell's highest top alone: (kT/h) × (q_top/q_gas) × exp(−E/kT) × L²/(3V) ÷ RT. E is the barrier to permeation with no zero-point energy, L the path's repeat and V the cell's volume. q_top is the partition function of the gas's vibrations there, less the lowest, and q_gas the free ideal gas's in a unit volume, both from the bottoms of their wells. Every method takes r²SCAN+rVV10's vibrations. For a dilute gas, the flux through a film is this times the difference in pressure, divided by the thickness. It leaves out other paths and tops, tunnelling, the film's own motion and any change in the film on heating. It's therefore uncertain by a power of ten at best, and by many where the barrier is high, the film is cold or the cells differ. At 25 °C the median cell's lowest site would be half full at about 1e4 Pa, above which the gas isn't dilute and this may not hold.", "median_log10_of_mol_per_m_s_Pa": {"25 °C": {"r²SCAN+rVV10": -10.5, "rev-vdW-DF2": -10.8, "PBE0-D3(BJ)": -10.9, "r²SCAN": -13.9}, "200 °C": {"r²SCAN+rVV10": -12.1, "rev-vdW-DF2": -12.3, "PBE0-D3(BJ)": -12.2, "r²SCAN": -14.1}, "400 °C": {"r²SCAN+rVV10": -12.8, "rev-vdW-DF2": -12.8, "PBE0-D3(BJ)": -12.7, "r²SCAN": -14.1}}, "r²SCAN+rVV10's_in_each_cell": {"25 °C": [-10.1, -11.5, -9.8, -11.0, -10.5], "200 °C": [-11.5, -12.6, -11.4, -12.2, -12.1], "400 °C": [-12.1, -13.1, -12.2, -12.8, -12.8]}}, "by_cell": {"cell 1": {"search": "The potential tried 73 windows and relaxed 36 hops among 72 sites, in 18,238 force calls. The path repeats after 13.3 Å. DFT was run at 5 of its 9 tops, and at 2 of rival paths.", "highest_top": {"energy_above_the_free_gas_eV": {"r²SCAN+rVV10": -0.27, "rev-vdW-DF2": -0.25, "PBE0-D3(BJ)": -0.28, "r²SCAN": -0.08}, "r²SCAN+rVV10": {"it_is": "the highest of a few structures that were relaxed across the path, as no saddle converged near the proposed one", "zero-point_energy_above_the_free_gas's_eV": 0.01, "gas's_wavenumbers_per_cm": ["soft", 30, 50, 70, 550], "gas's_bonds_Å": [1.982], "nearest_contacts_Å": "Cl···H 3.04, Cl···H 3.06, Cl···H 3.12, Cl···H 3.12, Cl···H 3.25, Cl···H 3.27", "gas's_Bader_charge": 0.0, "from_its_centre_to_the_untouched_film's_nearest_atom_Å": 2.9, "film's_largest_move_Å": "H 0.37", "film's_strain_energy_eV": 0.01, "film's_bonds_changed": "none", "gas's_atoms_from_its_centre_Å": "Cl 0.78 0.51 0.33; Cl -0.78 -0.51 -0.33", "film's_atoms_within_4_Å_of_that_centre": "H 1.86 -1.45 -1.84; H -2.04 0.20 2.35; H -1.83 1.86 1.77; H 1.05 -2.98 -1.46; H 2.43 -2.45 -0.50; C -1.96 1.24 2.67; C 2.02 -2.48 -1.51; H -3.39 0.94 -1.00; H -1.06 1.35 3.28"}}, "barrier_to_diffusion_eV": {"r²SCAN+rVV10": 0.16, "rev-vdW-DF2": 0.16, "PBE0-D3(BJ)": 0.13, "r²SCAN": 0.11}}, "cell 2": {"search": "The potential tried 73 windows and relaxed 56 hops among 52 sites, in 28,966 force calls. The path repeats after 12.7 Å. DFT was run at 5 of its 9 tops, and at 2 of rival paths.", "highest_top": {"energy_above_the_free_gas_eV": {"r²SCAN+rVV10": -0.23, "rev-vdW-DF2": -0.2, "PBE0-D3(BJ)": -0.24, "r²SCAN": 0.03}, "r²SCAN+rVV10": {"it_is": "a converged saddle", "zero-point_energy_above_the_free_gas's_eV": 0.02, "gas's_wavenumbers_per_cm": [30, 50, 70, 110, 560], "gas's_bonds_Å": [1.979], "nearest_contacts_Å": "Cl···H 2.81, Cl···H 2.87, Cl···H 3.03, Cl···H 3.10, Cl···H 3.12, Cl···H 3.15", "gas's_Bader_charge": 0.01, "from_its_centre_to_the_untouched_film's_nearest_atom_Å": 2.44, "film's_largest_move_Å": "H 0.55", "film's_strain_energy_eV": 0.05, "film's_bonds_changed": "none", "gas's_atoms_from_its_centre_Å": "Cl -0.20 0.27 0.93; Cl 0.20 -0.27 -0.93", "film's_atoms_within_4_Å_of_that_centre": "H 1.50 2.47 0.49; H -2.92 -0.22 -0.82; H -2.80 1.23 0.18; H 2.62 1.65 -0.61; C 2.55 2.25 0.30; O 2.87 -0.11 1.94; C -3.46 0.41 -0.10; H 3.21 -1.20 -0.76; O -2.72 -1.36 2.01; H 1.39 -2.94 -1.75; O -0.51 -2.69 2.49; H -1.85 3.37 0.04"}}, "barrier_to_diffusion_eV": {"r²SCAN+rVV10": 0.26, "rev-vdW-DF2": 0.28, "PBE0-D3(BJ)": 0.23, "r²SCAN": 0.24}, "the_step_across_that_top_in_r²SCAN+rVV10": {"gas's_move_Å": 2.2, "film's_largest_move_Å": 0.5, "smallest_ring_found_that_the_gas_passes_through": "our search found none, but can miss a large one", "top_above_the_minima_on_its_two_sides,_at_the_relaxations'_settings_eV": [0.23, 0.09]}}, "cell 3": {"search": "The potential tried 78 windows and relaxed 157 hops among 95 sites, in 34,577 force calls. The path repeats after 12.9 Å. DFT was run at 8 of its 9 tops, and at 8 of rival paths.", "highest_top": {"energy_above_the_free_gas_eV": {"r²SCAN+rVV10": -0.31, "rev-vdW-DF2": -0.3, "PBE0-D3(BJ)": -0.31, "r²SCAN": -0.12}, "r²SCAN+rVV10": {"it_is": "a converged saddle", "zero-point_energy_above_the_free_gas's_eV": 0.01, "gas's_wavenumbers_per_cm": [40, 40, 50, 60, 540], "gas's_bonds_Å": [1.989], "nearest_contacts_Å": "Cl···H 2.64, Cl···H 3.04, Cl···H 3.10, Cl···H 3.20, Cl···C 3.23, Cl···O 3.32", "gas's_Bader_charge": -0.02, "from_its_centre_to_the_untouched_film's_nearest_atom_Å": 3.03, "film's_largest_move_Å": "H 0.14", "film's_strain_energy_eV": 0.01, "film's_bonds_changed": "none", "gas's_atoms_from_its_centre_Å": "Cl -0.01 -0.20 0.97; Cl 0.01 0.20 -0.97", "film's_atoms_within_4_Å_of_that_centre": "H -2.72 1.18 1.07; H -1.95 2.72 -0.85; H -0.28 1.76 -3.08; H 1.73 3.19 -0.16"}}, "barrier_to_diffusion_eV": {"r²SCAN+rVV10": 0.12, "rev-vdW-DF2": 0.12, "PBE0-D3(BJ)": 0.11, "r²SCAN": 0.09}, "the_step_across_that_top_in_r²SCAN+rVV10": {"gas's_move_Å": 3.8, "film's_largest_move_Å": 0.3, "smallest_ring_found_that_the_gas_passes_through": "our search found none, but can miss a large one", "top_above_the_minima_on_its_two_sides,_at_the_relaxations'_settings_eV": [0.06, 0.07]}}, "cell 4": {"search": "The potential tried 76 windows and relaxed 62 hops among 82 sites, in 21,232 force calls. The path repeats after 12.6 Å. DFT was run at 6 of its 11 tops, and at 10 of rival paths.", "highest_top": {"energy_above_the_free_gas_eV": {"r²SCAN+rVV10": -0.24, "rev-vdW-DF2": -0.24, "PBE0-D3(BJ)": -0.25, "r²SCAN": -0.07}, "r²SCAN+rVV10": {"it_is": "the highest of a few structures that were relaxed across the path, as no saddle converged near the proposed one", "zero-point_energy_above_the_free_gas's_eV": 0.01, "gas's_wavenumbers_per_cm": [40, 50, 50, 70, 540], "gas's_bonds_Å": [1.988], "nearest_contacts_Å": "Cl···H 2.62, Cl···H 2.91, Cl···H 2.93, Cl···H 2.93, Cl···H 2.96, Cl···C 3.27", "gas's_Bader_charge": -0.02, "from_its_centre_to_the_untouched_film's_nearest_atom_Å": 2.77, "film's_largest_move_Å": "H 0.41", "film's_strain_energy_eV": 0.02, "film's_bonds_changed": "none", "gas's_atoms_from_its_centre_Å": "Cl 0.33 -0.56 0.75; Cl -0.33 0.56 -0.75", "film's_atoms_within_4_Å_of_that_centre": "H 1.63 2.03 1.22; H 1.23 3.35 0.11; H -1.66 1.86 -2.61; C 1.85 3.06 0.96; H 2.64 -1.62 2.17; H -0.31 3.00 -2.42; H 1.26 -1.65 3.30"}}, "barrier_to_diffusion_eV": {"r²SCAN+rVV10": 0.21, "rev-vdW-DF2": 0.21, "PBE0-D3(BJ)": 0.17, "r²SCAN": 0.15}, "the_step_across_that_top_in_r²SCAN+rVV10": {"gas's_move_Å": 5.5, "film's_largest_move_Å": 0.3, "smallest_ring_found_that_the_gas_passes_through": "our search found none, but can miss a large one", "top_above_the_minima_on_its_two_sides,_at_the_relaxations'_settings_eV": [0.13, 0.17]}}, "cell 5": {"search": "The potential tried 71 windows and relaxed 49 hops among 60 sites, in 19,657 force calls. The path repeats after 17.5 Å. DFT was run at 13 of its 17 tops, and at 0 of rival paths.", "highest_top": {"energy_above_the_free_gas_eV": {"r²SCAN+rVV10": -0.31, "rev-vdW-DF2": -0.29, "PBE0-D3(BJ)": -0.26, "r²SCAN": 0.0}, "r²SCAN+rVV10": {"it_is": "a structure that was relaxed across the path, where the energy was still rising", "zero-point_energy_above_the_free_gas's_eV": 0.02, "gas's_wavenumbers_per_cm": [60, 80, 80, 110, 540], "gas's_bonds_Å": [1.983], "nearest_contacts_Å": "Cl···H 2.78, Cl···H 2.85, Cl···H 2.93, Cl···O 2.98, Cl···H 3.01, Cl···H 3.03", "gas's_Bader_charge": -0.01, "from_its_centre_to_the_untouched_film's_nearest_atom_Å": 2.71, "film's_largest_move_Å": "H 0.45", "film's_strain_energy_eV": 0.11, "film's_bonds_changed": "none", "gas's_atoms_from_its_centre_Å": "Cl 0.37 0.71 0.58; Cl -0.37 -0.71 -0.58", "film's_atoms_within_4_Å_of_that_centre": "H -1.68 2.20 -0.89; H -1.77 -0.61 2.28; H -0.25 -1.43 2.66; O 2.05 -2.24 0.85; O 2.70 -1.09 -1.48; H -2.88 1.06 -1.49; H 3.19 0.75 0.96; C -1.24 -1.17 3.05; Si 3.25 -1.51 -0.01; H -0.69 3.52 0.37; C -2.53 2.10 -1.57; O 1.16 -0.33 -3.55; H 1.29 2.68 2.32; O -1.24 -1.30 -3.37"}}, "barrier_to_diffusion_eV": {"r²SCAN+rVV10": 0.18, "rev-vdW-DF2": 0.18, "PBE0-D3(BJ)": 0.2, "r²SCAN": 0.19}}}, "notes_on_the_results": {"doubts": ["The gas broke up or bonded to the film in 117 of the learned potential's 890 relaxations to a site. Those runs are left out. Many starts force it into tight places, so that share isn't a likelihood. Such a reaction could hold it more tightly, or carry it through in another form. A path also has to go round any hop in which it reacts, which can make the barrier far higher.", "The relaxations from the two sides of cell 1's highest top ended in about the same place, so DFT hasn't shown what it joins.", "In cell 1, r²SCAN+rVV10 confirmed no saddle at 1 of the path's tops, and slid well aside and below the proposal there, so the value may be too low.", "The search in cell 3 stopped at its limit, so a lower path is more likely to have been missed there.", "The search in cell 4 stopped at its limit, so a lower path is more likely to have been missed there.", "The relaxations from the two sides of cell 5's highest top ended in about the same place, so DFT hasn't shown what it joins.", "At cell 5's highest top, no saddle was accepted, and the energy was still rising along the proposed direction, so that value could be too low or too high."]}, "run_times": ["r²SCAN+rVV10 relaxation and vibrations of the free gas, in VASP (2 atoms): 328 s on 16 vCPUs (AMD EPYC).", "single points in r²SCAN+rVV10, then rev-vdW-DF2, then r²SCAN, then PBE0-D3(BJ), in VASP, 16 runs (2 to 146 atoms): 321 to 2,332 s each on 16 vCPUs (AMD EPYC, Intel Xeon).", "r²SCAN+rVV10 relaxation of the film alone, in VASP, 8 runs (144 atoms): 348 to 1,118 s each on 16 vCPUs (AMD EPYC, Intel Xeon).", "the search for sites and paths with the learned potential PET-MAD-S 1.6, 5 runs (146 atoms): 4,077 to 10,282 s each on 16 vCPUs (AMD EPYC, Intel Xeon).", "r²SCAN+rVV10 relaxation of the gas at a site, in VASP, 20 runs (146 atoms): 301 to 1,648 s each on 16 vCPUs (AMD EPYC, Intel Xeon).", "r²SCAN+rVV10 search for the saddle at a top, in VASP, 59 runs (146 atoms): 606 to 5,663 s each on 16 vCPUs (AMD EPYC, Intel Xeon).", "r²SCAN+rVV10 relaxations from both sides of the highest top, in VASP, 5 runs (146 atoms): 863 to 4,449 s each on 16 vCPUs (AMD EPYC, Intel Xeon).", "single points in r²SCAN+rVV10, in VASP, 10 runs (144 atoms): 383 to 571 s each on 16 vCPUs (AMD EPYC, Intel Xeon).", "r²SCAN+rVV10 vibrations of the gas in the held film, in VASP, 10 runs (146 atoms): 879 to 1,710 s each on 16 vCPUs (AMD EPYC, Intel Xeon)."]}